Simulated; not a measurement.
{"film": "Ir", "face": "Ir(211)", "precursor": "Ir(C2H4)2(acac)", "co_reactants": ["HCOOH"], "abbreviations": {"Hacac": "acetylacetone (enol), C5H8O2", "acac": "acetylacetonate, C5H7O2"}, "about": "A calculated cycle of thermal atomic layer deposition (ALD), in growth on one face of the film itself, so it says nothing of nucleation on another material. Its values are calculated, and use a measurement only where they say so. The precursor and the process may never have been tried, and volatility wasn't calculated. * marks an adsorbed species, (g) a gas and (s) a solid. Formulas show which atoms are joined, and no multiple bonds.", "caveat": "In rev-vdW-DF2's tests of this slab with Cl, CO and an adatom, a finer k-mesh than the energies' moved an energy of adsorption by up to 0.008 eV (0.4%), a wider cell (where the site was the same) by 0.009 eV (0.5%), and more held layers by 0.02 eV (1.2%), where the percentages are of those energies' mean size.", "series": ["Thermal ALD on Ir(211) with HCOOH, in which the metal's precursor changes", "Thermal ALD on Ir(211) from Ir(C2H4)2(acac), in which the co-reactant changes", "Thermal ALD from Ir(C2H4)2(acac) and HCOOH, in which the film or its face changes"], "conditions": "Ir(C2H4)2(acac) at 10 Pa for 2 s, then HCOOH at 100 Pa for 10 s, each followed by 5 s in vacuum.", "method": {"slab": "The slab was cut from the crystal at rev-vdW-DF2's lattice (a = 3.859 Å), and is 8.5 Å thick, with its lowest 50% of atoms held. It has (111) terraces three atoms wide, between (100) steps.", "dft": "Plane-wave PAW DFT in our DFT code. Each adsorbed fragment and each step was calculated alone on a slab about 11 to 14 Å wide. Learned potentials proposed poses and paths, and rev-vdW-DF2 gave the structures and the adsorbates' harmonic vibrations. r²SCAN+rVV10, optB88-vdW and RPBE are single points on those. optB88-vdW is close kin to rev-vdW-DF2, so their agreement shows little. RPBE has no dispersion, and can leave a molecule unbound on those structures, which acts as a false barrier to its landing, so its kinetics means little for bulky precursors.", "network": "The steps were listed by rule: the loss of each ligand, the scissions of small fragments, chosen transfers of H and of ligands, and the ways to volatile products. A step outside that list may be faster. A metal complex or silane that any of our cycles doses is taken only in the pose in which it lands, even where a step makes it on the face. Some have a form that is lower by 0.2 to about 2 eV, so such a step can be far too slow. A larger ligand breaks down only by the one or two routes that a rough search with the learned potential PET-MAD found easiest, and takes H in one order. That choice matters: for one Ru precursor, adding other cycles' carbon fragments cut the growth 7 to 600 times, and the precursor's own deposition thousands of times.", "rates": "Harmonic transition-state theory, on the adsorbates' own modes less a saddle's lowest, with those under 50 cm⁻¹ raised to that, and ideal gases with their full entropy. There's no tunnelling, and equivalent paths count once. Diffusion and a molecule's landing in its adsorbed state are assumed to have no barrier. An atom joins or leaves a solid, with no barrier, as a bare adatom. On a flat face a lone one usually lies well above the solid, so the last ligand may leave more easily at a real step or island. A metal atom can also do so with one of the face's O, as at a kink, and in a further run with one halogen. Either can give etching, which may or may not be real. Where DFT's layers of a compound film's own elements, or of Al or Zn, gather into islands, atoms also pass straight between those and the solids, which can speed etching as well as growth, though a step's values are a lone adatom's. Other atoms first have to leave theirs.", "simulation": "Our own mean-field rate equations, with 15 sites a nm² and nothing fitted to measurements, ran from the clean face for up to 100 cycles. Residues can go on building up for thousands, so even a growth that isn't marked as still changing may later fall, or stop. By-products never return, one with a metal, Si or B but no C or H leaves no faster than its vapour pressure in that functional allows (where it isn't also a reactant, and the calculated solids and 100 Pa of O2 can make it up; RPBE's is often many powers of ten above the others', and can give false etching), and the face keeps its structure. In a cycle, residues stay on top and block the face, and a solid that their chemical potentials favour is only noted. The precursor was also run by itself, on the steps that all its cycles on this face share, and once more with its metal's carbides, nitrides, oxides and phosphides free to grow and one atomic layer of the film within reach. Any carbon of its own can also become graphite, with no barrier, in a third such run, and in no other. In those three its own O, and its N except on a nitride, are crowded as its other fragments are. No other solid has a surface of its own, so the model can miss the growth of an oxide that ends a real window. The cycles ended sooner only where they repeated exactly, or were very slow to integrate. Any others are marked as still changing if their deposit varied by over 5% plus 0.005 atoms a nm² in the last 30, unless they swing. A swing's mean can depend on the time steps. Bare foreign adatoms that are under 1e-20 a site name no solid, unless the face also holds islands of them, or bare carbon chains.", "crowding": "A fragment's binding weakens as in DFT's layers of it, or of one with the same two or more atoms other than H, and steeply beyond the densest, which a small cell can make too sharp for a large ligand. Any other, and NH3, is raised by the layer's spreading pressure times its van der Waals footprint, and if it's volatile by at most its binding. Any attraction in DFT's layers is left out, unless single atoms gather into islands. A gas with a calculated vapour pressure counts as volatile above 1e-4 Pa, a sharp switch that can itself start or stop the growth. Only this cycle's own layers lend their curves, so another cycle on this face may crowd the same fragment differently. A molecule that may lie on top of the layer takes almost no room, so one that evaporates slowly can pile up past a layer. A metal complex's saddle is raised as its reactants are, and any other by the mean of its two sides. There are no hydrogen bonds between unlike species, so NH3 and H2O are hindered too much. In 5678 of our rev-vdW-DF2 calculations of a fragment or a saddle in a layer of another, made after this rule was chosen, the mean rise was 0.52 eV, and 0.80 eV by this rule, whose mean error was 0.50 eV (77% of the rises' mean size). 40% of those layers were of O, CO, Cl or F, and 75% on pure metals. A full layer can jam, since a step's products need their whole size in it, which can give a false lack of growth. Growth can be very sensitive to those sizes: making one residue 7% smaller cut one cycle's a hundredfold, and giving fragments that differ only in H their own sizes, in place of one, moved some onsets by over 200 K, in several functionals alike. The model also assumes that H crowds only H, that bare metal atoms crowd only each other, that a co-reactant's own O, N, halogen, Si, B, Al or Zn species crowd only each other (but for O beside a halide or oxide precursor), and that all the rest crowd each other. In DFT's layers those groups do crowd each other. The assumption stands in for a real layer's defects and for reactions on top of it, so the groups' amounts can add up to more than a real face holds. One further run has a single group. Where a layer was calculated in two cells, and its lone fragment binds more strongly in the wider one than in the narrower, that gain is left out, as is any smaller repulsion."}, "checks_against_measurements": ["This model missed our pass mark against published processes (70% of each outcome right, and temperatures within 50 K, better than guessing their median and 75% in order). So did an earlier version, whose cases guided its changes. It ran at its own doses, on flat faces, and is fitted to no case, but wasn't built blind to any. Growth counted, self-limited or not, at any temperature that the paper tried, unless one foreign solid stayed favoured. The figures are rev-vdW-DF2's. Its new cases are too few for a pass. Of 6 processes that grew the metal, it grew it in 3, but all of those are just old cases with one more dose. In 6 that grew an oxide or a nitride, it grew no metal, but nothing else either. For 7 precursors, its temperatures of decomposition were a mean 219 K from the published ones (42% of the absolute temperature; +162 K with its sign), or 120 K (23%; +40 K) if their carbon can become graphite, against 85 K for guessing their median. Many of the published ones are only upper bounds, and one is disputed. On the old cases, which are no test of the changes, it grew the metal in 19 of the 24 that did (RPBE in 4, and rev-vdW-DF2 in 2 if every adsorbate crowds every other), and wrongly in 3 of the 11 that didn't. It was off by 78 K (16%; +58 K) in 18 lowest reported temperatures of growth, against 47 K for guessing, and by 267 K (50%; +255 K) in 8 of decomposition, or 126 K (24%; +37 K) with graphite, against 86 K. Temperatures outside 50 to 650 °C count as those ends, and without graphite 9 of the 15 precursors didn't decompose below 650 °C. Most of the processes that grew the metal burn the ligands of Ru, Rh or Ir, and none confirms the model's growth from a chloride, or of a silicide or an aluminide.", "Against the tabulated enthalpies of 26 whole reactions of 12 precursors (halides, carbonyls and RuO₄), for each molecule of precursor, the mean absolute error was 1.57 eV (47% of the mean size) in rev-vdW-DF2, 1.59 (47%) in r²SCAN+rVV10, 1.94 (57%) in optB88-vdW and 1.76 (52%) in RPBE. Every one was too far uphill in every method, so the methods' spread doesn't show this error. VASP repeated three of them in all but RPBE, and was a further 0.05 to 0.36 eV uphill (2% to 13% of the error). In rev-vdW-DF2, 93 differences between them of over 0.3 eV (5.1 on average) were 15% off, and 95% had the right sign. So rev-vdW-DF2 missed our pass mark (0.5 eV and 15%). For 3 that burn two precursors' ligands, the mean absolute error was 5.53 eV (8.9% of the mean size) in rev-vdW-DF2, 4.46 (7.1%) in r²SCAN+rVV10, 5.67 (9.1%) in optB88-vdW and 4.88 (7.8%) in RPBE. So rev-vdW-DF2 missed our pass mark (the same).", "Against 15 barriers of small molecules on Ru, Rh, Ir and NiAl, derived from measurements (three are those of functionals that match molecular beams, one of them RPBE), the mean absolute error was 0.41 eV (46% of the mean size) in rev-vdW-DF2, 0.50 (55%) in r²SCAN+rVV10, 0.35 (39%) in optB88-vdW and 0.16 (18%) in RPBE. On average rev-vdW-DF2 put the 7 from the gas 0.56 eV (77%) too low, the 5 splittings on the surface 0.29 eV (31%) too low and the 3 recombinations 0.28 eV (22%) too high. In rev-vdW-DF2, 29 differences between them of over 0.2 eV (0.87 on average) were 58% off, and 86% had the right sign. So rev-vdW-DF2 missed our pass mark (0.2 eV and 25%, with differences under 50% off and 85% right in sign). RPBE met it. Trends between faces are barely tested. No measured case had a halogen, a precursor or a large ligand, or was on Mo or a silicide.", "Against 9 binding energies of H, O and small molecules on Ru, Rh and Ir, derived from measurements, the mean absolute error was 0.33 eV (29% of the mean size) in rev-vdW-DF2, 0.49 (43%) in r²SCAN+rVV10, 0.33 (29%) in optB88-vdW and 0.29 (25%) in RPBE. In rev-vdW-DF2, all of them were too strong. RPBE's error is mostly that of NH₃ and two alkanes, which it binds too weakly or not at all. In rev-vdW-DF2, 7 differences between them of over 0.2 eV (0.61 on average) were 25% off, and 100% had the right sign. So rev-vdW-DF2 missed our pass mark (0.2 eV and 25%, with differences under 50% off and 85% right in sign). Trends between faces are barely tested. No measured case had a halogen, a precursor or a large ligand, or was on Mo or a compound."], "this_network": {"fragments": 62, "steps": {"with a saddle": 95, "with no saddle on their lowest proposed path": 2}, "layers": 13}, "how_steps_are_given": "Each functional's list is the reaction energy and the barrier (electronic, in eV), and log10 of the rate constant per second at 200, 300 and 400 °C. All are for the bare face, and count from reactants that lie apart, so crowding changes them. A rate is the constant times each reactant's coverage, and a landing's is for one site at its dose's pressure. The bonds and the prefactor are rev-vdW-DF2's, and the prefactor goes with the electronic barrier at 300 °C. The lists of fastest steps rank only scissions, chosen transfers and desorption, and not additions or most other reverse steps, which may be faster.", "cycle": {"simulation": "rev-vdW-DF2's at 375 °C", "outcome": "self-limited growth", "its last cycle's balance for each Ir atom, to two figures, without traces but with side reactions, which an endless supply of gas can make huge": "Ir(C2H4)2(acac)(g) + 15000 HCOOH(g) → Ir(s) + 0.64 C2H4(g) + 8700 CO2(g) + 6400 CO(g) + 8700 H2(g) + 6400 H2O(g)", "route": "One closed route along that cycle's net flows, for one unit of Ir. Others run beside it, so its net reaction needn't be the balance.", "net": {"reaction": "Ir(C2H4)2(acac)(g) + 14 HCOOH(g) → Ir(s) + 23 CO(g) + 29/2 H2(g) + 7 H2O(g)", "electronic energy, and free energy at 200, 300 and 400 °C with each gas at 1 bar, in eV": {"rev-vdW-DF2": [25.22, 1.19, -2.93, -7.07], "r²SCAN+rVV10": [27.45, 3.41, -0.71, -4.85], "optB88-vdW": [23.6, -0.43, -4.55, -8.69], "RPBE": [20.95, -3.09, -7.21, -11.35]}, "agreement": "The functionals agree on the sign at 300 °C, where they differ by up to 6.50 eV, or 169% of its mean size.", "by_other_methods": {"about": "Enthalpy at 298 K, partly from measurement. The gases and the solid's free atoms are in each method, in Gaussians, with rev-vdW-DF2's vibrations. The atoms condense by their elements' measured enthalpies of sublimation (CRC Handbook, 2000), and a compound forms from its elements in rev-vdW-DF2. It has no spin–orbit coupling, whose lowering of a heavy atom would put deposition further downhill. No rate or simulation uses it. Against the tabulated enthalpies of 12 reductions of gaseous halides and oxides by H₂, the mean absolute error was 0.46 eV (20% of the mean size) in ωB97M-V, 0.55 (23%) in ωB97M(2) and 0.35 (15%) in CCSD(T). So ωB97M-V missed our pass mark (0.5 eV and 15%). On the 26 reactions by which the slabs' methods were checked, the mean absolute error was 0.72 eV (21% of the mean size) in ωB97M-V, 0.85 (25%) in ωB97M(2) and 0.32 (9.4%) in CCSD(T). On the 3 that burn ligands, the mean absolute error was 1.68 eV (2.7% of the mean size) in ωB97M-V, 1.68 (2.7%) in ωB97M(2) and 0.32 (2.1%) in CCSD(T) (on the 1 that gave a value). No scored case had Rh or Ir.", "enthalpy_at_25_°C_eV": {"CCSD(T)": 12.96, "ωB97M-V": 14.75, "ωB97M(2)": 14.57}}}, "doses": [{"dose": "Ir(C2H4)2(acac)", "sum": "Ir(C2H4)2(acac)(g) → Ir(s) + 2 CO(g) + 15/2 H2(g) + 7/2 C2*", "steps": [{"step": "Ir(C2H4)2(acac)(g) → Ir(C2H4)2(acac)*", "rev-vdW-DF2": [-3.2, 0.0, 3.6, 3.6, 3.6], "r²SCAN+rVV10": [-3.92, 0.0, 3.6, 3.6, 3.6], "optB88-vdW": [-3.1, 0.0, 3.6, 3.6, 3.6], "RPBE": [-0.46, 0.0, 1.6, 0.8, 0.2]}, {"step": "Ir(C2H4)2(acac)* → Ir(C2H4)2* + acac*", "note": "Its top is the highest of several saddles.", "rev-vdW-DF2": [-2.22, 0.04, 13.0, 13.1, 13.1], "r²SCAN+rVV10": [-2.28, 0.17, 12.3, 12.7, 13.0], "optB88-vdW": [-2.11, 0.0, 13.0, 13.1, 13.1], "RPBE": [-2.51, 0.0, 13.0, 13.1, 13.1], "bonds_at_the_saddle": "Ir–O 2.66 Å", "log10_prefactor": 13.5}, {"step": "acac* → CH3C(CH)O* + CH3CO*", "rev-vdW-DF2": [-0.55, 0.65, 6.5, 7.7, 8.5], "r²SCAN+rVV10": [-0.6, 0.68, 6.2, 7.4, 8.3], "optB88-vdW": [-0.56, 0.64, 6.7, 7.8, 8.6], "RPBE": [-0.72, 0.66, 6.5, 7.6, 8.5], "bonds_at_the_saddle": "C–C 2.10 Å", "log10_prefactor": 13.4}, {"step": "Ir(C2H4)2* → Ir(C2H4)* + C2H4*", "rev-vdW-DF2": [-0.76, 0.13, 11.2, 11.5, 11.7], "r²SCAN+rVV10": [-0.77, 0.11, 11.4, 11.7, 11.8], "optB88-vdW": [-0.78, 0.15, 11.0, 11.3, 11.5], "RPBE": [-0.96, 0.13, 11.2, 11.5, 11.7], "bonds_at_the_saddle": "Ir–C 2.31 Å", "log10_prefactor": 12.6}, {"step": "CH3C(CH)O* → CH3CO* + CH*", "rev-vdW-DF2": [-0.5, 1.0, 2.5, 4.3, 5.5], "r²SCAN+rVV10": [-0.59, 1.05, 2.0, 3.9, 5.2], "optB88-vdW": [-0.44, 1.09, 1.6, 3.5, 4.9], "RPBE": [-0.51, 1.11, 1.4, 3.4, 4.7], "bonds_at_the_saddle": "C–C 1.78 Å", "log10_prefactor": 13.1}, {"step": "Ir(C2H4)* → Ir* + C2H4*", "rev-vdW-DF2": [0.06, 0.67, 5.2, 6.5, 7.3], "r²SCAN+rVV10": [0.06, 0.67, 5.3, 6.5, 7.3], "optB88-vdW": [0.07, 0.67, 5.2, 6.5, 7.3], "RPBE": [0.22, 0.84, 3.5, 5.0, 6.1], "bonds_at_the_saddle": "Ir–C 3.08 Å", "log10_prefactor": 12.4}, {"step": "CH3CO* → CH2CO* + H*", "times": "2", "rev-vdW-DF2": [0.04, 1.0, 3.5, 5.1, 6.2], "r²SCAN+rVV10": [0.0, 0.93, 4.3, 5.7, 6.8], "optB88-vdW": [0.1, 1.11, 2.3, 4.1, 5.4], "RPBE": [0.13, 1.13, 2.2, 4.0, 5.3], "bonds_at_the_saddle": "C–H 1.49 Å", "log10_prefactor": 13.9}, {"step": "CH2CO* → CO* + CH2*", "times": "2", "rev-vdW-DF2": [-1.27, 0.03, 12.3, 12.3, 12.3], "r²SCAN+rVV10": [-1.44, 0.0, 12.6, 12.6, 12.6], "optB88-vdW": [-1.28, 0.05, 12.1, 12.2, 12.2], "RPBE": [-1.38, 0.02, 12.4, 12.4, 12.4], "bonds_at_the_saddle": "C–C 1.54 Å", "log10_prefactor": 12.6}, {"step": "C2H4* → CH2CH* + H*", "times": "2", "rev-vdW-DF2": [-0.37, 0.27, 10.9, 11.2, 11.5], "r²SCAN+rVV10": [-0.5, 0.19, 11.7, 11.9, 12.0], "optB88-vdW": [-0.31, 0.34, 10.1, 10.6, 10.9], "RPBE": [-0.34, 0.3, 10.6, 11.0, 11.2], "bonds_at_the_saddle": "C–H 1.53 Å", "log10_prefactor": 13.6}, {"step": "CH2CH* → CH2C* + H*", "times": "2", "rev-vdW-DF2": [-0.17, 0.55, 8.1, 9.0, 9.5], "r²SCAN+rVV10": [-0.26, 0.52, 8.4, 9.2, 9.8], "optB88-vdW": [-0.08, 0.65, 7.1, 8.1, 8.8], "RPBE": [-0.07, 0.7, 6.5, 7.6, 8.4], "bonds_at_the_saddle": "C–H 1.36 Å", "log10_prefactor": 13.8}, {"step": "CH2C* → CHC* + H*", "times": "2", "rev-vdW-DF2": [-0.62, 0.27, 11.4, 11.6, 11.8], "r²SCAN+rVV10": [-0.75, 0.2, 12.0, 12.2, 12.3], "optB88-vdW": [-0.48, 0.4, 9.9, 10.4, 10.8], "RPBE": [-0.38, 0.5, 8.9, 9.6, 10.1], "bonds_at_the_saddle": "C–H 1.44 Å", "log10_prefactor": 14.0}, {"step": "CO* → CO(g)", "times": "2", "rev-vdW-DF2": [2.45, 2.45, -9.7, -5.3, -2.3], "r²SCAN+rVV10": [2.71, 2.71, -12.5, -7.6, -4.2], "optB88-vdW": [2.4, 2.4, -9.1, -4.8, -1.9], "RPBE": [2.14, 2.14, -6.4, -2.6, 0.1], "log10_prefactor": 16.2}, {"step": "CH2* → CH* + H*", "times": "2", "rev-vdW-DF2": [-0.4, 0.49, 8.3, 9.0, 9.6], "r²SCAN+rVV10": [-0.51, 0.47, 8.5, 9.3, 9.8], "optB88-vdW": [-0.3, 0.57, 7.5, 8.4, 9.0], "RPBE": [-0.27, 0.56, 7.5, 8.4, 9.1], "bonds_at_the_saddle": "C–H 1.22 Å", "log10_prefactor": 13.4}, {"step": "CH* → C* + H*", "times": "3/2", "rev-vdW-DF2": [0.05, 0.94, 4.4, 6.0, 7.1], "r²SCAN+rVV10": [-0.08, 0.89, 4.9, 6.4, 7.4], "optB88-vdW": [0.09, 0.99, 3.9, 5.5, 6.7], "RPBE": [0.12, 0.99, 3.9, 5.5, 6.7], "bonds_at_the_saddle": "C–H 1.51 Å", "log10_prefactor": 14.2}, {"step": "CH* + C* → CHC*", "times": "3/2", "rev-vdW-DF2": [-0.23, 1.12, 1.4, 3.5, 4.9], "r²SCAN+rVV10": [-0.16, 1.18, 0.8, 3.0, 4.5], "optB88-vdW": [-0.19, 1.12, 1.4, 3.4, 4.9], "RPBE": [-0.15, 1.17, 0.9, 3.0, 4.5], "bonds_at_the_saddle": "C–C 2.28 Å", "log10_prefactor": 13.3}, {"step": "CHC* → C2* + H*", "times": "7/2", "rev-vdW-DF2": [0.2, 1.07, 3.0, 4.9, 6.1], "r²SCAN+rVV10": [0.09, 1.04, 3.3, 5.1, 6.3], "optB88-vdW": [0.26, 1.13, 2.4, 4.3, 5.7], "RPBE": [0.26, 1.14, 2.4, 4.3, 5.6], "bonds_at_the_saddle": "C–H 1.53 Å", "log10_prefactor": 14.3}, {"step": "2 H* → H2*, with no saddle by assumption", "times": "15/2", "note": "Many starts of H2* fell apart as they relaxed on the learned potential PET-MAD, so the simulation lets it split and rejoin with no saddle, beside any path that has one. DFT didn't test that.", "reaction_energy_eV": {"rev-vdW-DF2": 1.48, "r²SCAN+rVV10": 1.76, "optB88-vdW": 1.35, "RPBE": 1.31}}, {"step": "H2* → H2(g)", "times": "15/2", "rev-vdW-DF2": [0.06, 0.06, 11.6, 11.6, 11.5], "r²SCAN+rVV10": [0.07, 0.07, 11.5, 11.5, 11.4], "optB88-vdW": [0.07, 0.07, 11.4, 11.4, 11.4], "RPBE": [-0.02, 0.0, 12.4, 12.2, 12.1], "log10_prefactor": 12.1}, {"step": "Ir* → Ir(s)", "reaction_energy_eV": {"rev-vdW-DF2": -0.52, "r²SCAN+rVV10": -0.51, "optB88-vdW": -0.49, "RPBE": -0.47}}]}, {"dose": "HCOOH", "sum": "14 HCOOH(g) + 7/2 C2* → 21 CO(g) + 7 H2(g) + 7 H2O(g)", "steps": [{"step": "HCOOH(g) → HCOOH*", "times": "14", "rev-vdW-DF2": [-1.11, 0.0, 5.1, 5.0, 5.0], "r²SCAN+rVV10": [-1.35, 0.0, 5.1, 5.0, 5.0], "optB88-vdW": [-1.12, 0.0, 5.1, 5.0, 5.0], "RPBE": [-0.47, 0.0, 5.1, 5.0, 4.9]}, {"step": "HCOOH* → COOH* + H*", "times": "14", "rev-vdW-DF2": [-1.01, 0.1, 11.7, 11.8, 11.9], "r²SCAN+rVV10": [-1.17, 0.06, 12.1, 12.1, 12.2], "optB88-vdW": [-0.94, 0.16, 11.1, 11.3, 11.5], "RPBE": [-0.99, 0.21, 10.6, 10.9, 11.1], "bonds_at_the_saddle": "C–H 1.16 Å", "log10_prefactor": 12.7}, {"step": "COOH* → CO* + OH*", "times": "14", "rev-vdW-DF2": [-1.0, 0.43, 9.3, 10.0, 10.6], "r²SCAN+rVV10": [-1.12, 0.46, 8.9, 9.7, 10.3], "optB88-vdW": [-1.03, 0.4, 9.6, 10.3, 10.8], "RPBE": [-1.04, 0.41, 9.5, 10.2, 10.7], "bonds_at_the_saddle": "C–O 1.62 Å", "log10_prefactor": 13.8}, {"step": "2 OH* → H2O* + O*", "times": "7", "rev-vdW-DF2": [0.44, 0.77, 5.8, 7.1, 7.9], "r²SCAN+rVV10": [0.52, 0.92, 4.2, 5.7, 6.8], "optB88-vdW": [0.45, 0.79, 5.6, 6.9, 7.8], "RPBE": [0.38, 0.66, 7.0, 8.0, 8.7], "bonds_at_the_saddle": "O–H 1.16 Å, H–O 1.27 Å", "log10_prefactor": 13.8}, {"step": "H2O* → H2O(g)", "times": "7", "rev-vdW-DF2": [0.72, 0.72, 7.8, 9.0, 9.7], "r²SCAN+rVV10": [0.9, 0.9, 5.9, 7.4, 8.4], "optB88-vdW": [0.71, 0.71, 8.0, 9.1, 9.8], "RPBE": [0.29, 0.29, 12.4, 12.8, 13.0], "log10_prefactor": 15.3}, {"step": "C2* + H* → CHC*", "times": "7/2", "rev-vdW-DF2": [-0.2, 0.87, 3.8, 5.4, 6.6], "r²SCAN+rVV10": [-0.09, 0.95, 2.9, 4.7, 6.0], "optB88-vdW": [-0.26, 0.87, 3.8, 5.4, 6.6], "RPBE": [-0.26, 0.87, 3.8, 5.4, 6.6], "bonds_at_the_saddle": "C–H 1.53 Å", "log10_prefactor": 13.1}, {"step": "CHC* → CH* + C*", "times": "7/2", "rev-vdW-DF2": [0.23, 1.35, -0.8, 1.7, 3.4], "r²SCAN+rVV10": [0.16, 1.33, -0.7, 1.8, 3.5], "optB88-vdW": [0.19, 1.31, -0.4, 1.9, 3.6], "RPBE": [0.15, 1.32, -0.5, 1.9, 3.6], "bonds_at_the_saddle": "C–C 2.28 Å", "log10_prefactor": 13.5}, {"step": "CH* → C* + H*", "times": "7/2", "values": "as above"}, {"step": "C* + O* → CO*", "times": "7", "rev-vdW-DF2": [-0.77, 1.3, -0.9, 1.5, 3.2], "r²SCAN+rVV10": [-0.7, 1.4, -1.9, 0.7, 2.5], "optB88-vdW": [-0.83, 1.34, -1.3, 1.1, 2.9], "RPBE": [-1.08, 1.45, -2.5, 0.2, 2.1], "bonds_at_the_saddle": "C–O 1.97 Å", "log10_prefactor": 13.0}, {"step": "CO* → CO(g)", "times": "21", "values": "as above"}, {"step": "2 H* → H2*, with no saddle by assumption", "times": "7", "values": "as above"}, {"step": "H2* → H2(g)", "times": "7", "values": "as above"}]}]}, "competing_reactions": {"fastest_steps_of_each_reactant_and_ligand": {"Ir(C2H4)2(acac)*": [{"step": "Ir(C2H4)2(acac)* → Ir(C2H4)2* + acac*", "values": "as above"}, {"step": "Ir(C2H4)2(acac)* → Ir(C2H4)(acac)* + C2H4*", "note": "Its top is the highest of several saddles.", "rev-vdW-DF2": [-2.37, 0.22, 11.0, 11.5, 11.8], "r²SCAN+rVV10": [-2.45, 0.33, 9.9, 10.5, 11.0], "optB88-vdW": [-2.33, 0.14, 11.8, 12.2, 12.4], "RPBE": [-2.54, 0.0, 13.0, 13.1, 13.1], "bonds_at_the_saddle": "Ir–C 2.11 Å", "log10_prefactor": 13.4}, {"step": "Ir(C2H4)2(acac)* → Ir(CH3C(O)CC(CH3)O)(C2H4)2* + H*", "rev-vdW-DF2": [-1.66, 0.83, 6.0, 7.5, 8.5], "r²SCAN+rVV10": [-1.76, 0.93, 4.9, 6.6, 7.7], "optB88-vdW": [-1.49, 0.8, 6.4, 7.8, 8.8], "RPBE": [-1.42, 0.57, 8.8, 9.8, 10.5], "bonds_at_the_saddle": "C–H 1.52 Å", "log10_prefactor": 14.8}, {"step": "Ir(C2H4)2(acac)* → Ir(C2H4)2(acac)(g)", "rev-vdW-DF2": [3.2, 3.2, -14.2, -8.2, -4.0], "r²SCAN+rVV10": [3.92, 3.92, -21.9, -14.5, -9.4], "optB88-vdW": [3.1, 3.1, -13.1, -7.3, -3.2], "RPBE": [0.46, 0.46, 13.0, 13.1, 13.1], "log10_prefactor": 19.9}], "HCOOH*": [{"step": "HCOOH* → COOH* + H*", "values": "as above"}, {"step": "HCOOH* → HCOO* + H*", "rev-vdW-DF2": [-1.2, 0.24, 11.6, 11.8, 11.9], "r²SCAN+rVV10": [-1.36, 0.28, 11.2, 11.4, 11.7], "optB88-vdW": [-1.18, 0.24, 11.6, 11.8, 12.0], "RPBE": [-1.13, 0.2, 12.0, 12.1, 12.2], "bonds_at_the_saddle": "O–H 1.57 Å", "log10_prefactor": 13.9}, {"step": "acac* + HCOOH* → Hacac* + HCOO*", "rev-vdW-DF2": [-0.61, 0.37, 8.0, 8.7, 9.2], "r²SCAN+rVV10": [-0.7, 0.35, 8.1, 8.8, 9.3], "optB88-vdW": [-0.6, 0.31, 8.6, 9.2, 9.6], "RPBE": [-0.46, 0.43, 7.4, 8.2, 8.7], "bonds_at_the_saddle": "O–H 1.62 Å, O–H 1.01 Å", "log10_prefactor": 11.9}, {"step": "HCOOH* → HCOOH(g)", "rev-vdW-DF2": [1.11, 1.11, 5.1, 7.1, 8.4], "r²SCAN+rVV10": [1.35, 1.35, 2.7, 5.0, 6.7], "optB88-vdW": [1.12, 1.12, 5.0, 7.0, 8.3], "RPBE": [0.47, 0.47, 12.0, 12.7, 13.1], "log10_prefactor": 16.9}], "C2H4*": [{"step": "C2H4* → CH2CH* + H*", "values": "as above"}, {"step": "C2H4* → 2 CH2*", "rev-vdW-DF2": [-0.19, 1.06, 2.4, 4.3, 5.7], "r²SCAN+rVV10": [-0.26, 1.05, 2.5, 4.4, 5.7], "optB88-vdW": [-0.18, 1.08, 2.1, 4.1, 5.5], "RPBE": [-0.22, 1.05, 2.5, 4.4, 5.7], "bonds_at_the_saddle": "C–C 2.05 Å", "log10_prefactor": 13.6}, {"step": "C2H4* → C2H4(g)", "rev-vdW-DF2": [2.01, 2.01, -4.3, -0.7, 1.8], "r²SCAN+rVV10": [2.26, 2.26, -7.0, -2.9, -0.1], "optB88-vdW": [1.94, 1.94, -3.6, -0.1, 2.3], "RPBE": [1.32, 1.32, 3.0, 5.3, 7.0], "log10_prefactor": 17.0}], "acac*": [{"step": "acac* → CH3C(O)CC(CH3)O* + H*", "rev-vdW-DF2": [-0.38, 0.55, 8.3, 9.2, 9.8], "r²SCAN+rVV10": [-0.44, 0.57, 8.1, 9.0, 9.7], "optB88-vdW": [-0.37, 0.57, 8.2, 9.1, 9.7], "RPBE": [-0.48, 0.51, 8.8, 9.6, 10.1], "bonds_at_the_saddle": "C–H 1.49 Å", "log10_prefactor": 14.1}, {"step": "acac* + HCOOH* → Hacac* + HCOO*", "values": "as above"}, {"step": "acac* → CH3C(CH)O* + CH3CO*", "values": "as above"}]}, "the_precursor_alone": {"about": "One dose and purge of the precursor on the clean face at 400 °C, in rev-vdW-DF2's simulation.", "gases_given_off_less_taken_up_per_nm2": {"H2(g)": 12, "CO(g)": 3.4, "Ir(C2H4)2(acac)(g)": -1.7, "C2H4(g)": 0.52, "CH2CO(g)": 0.016, "C2H2(g)": 0.0058}, "left_on_each_nm2": {"C2*": 5.5}, "one_of_its_routes": "Ir(C2H4)2(acac)(g) → Ir(s) + 2 C2H4(g) + 2 CO(g) + 7/2 H2(g) + 3/2 C2*", "steps": [{"step": "Ir(C2H4)2(acac)(g) → Ir(C2H4)2(acac)*", "values": "as above"}, {"step": "Ir(C2H4)2(acac)* → Ir(C2H4)2* + acac*", "values": "as above"}, {"step": "acac* → CH3C(O)CC(CH3)O* + H*", "values": "as above"}, {"step": "CH3C(O)CC(CH3)O* → CH3C(O)CC(CH2)O* + H*", "rev-vdW-DF2": [-0.12, 0.86, 4.5, 5.8, 6.7], "r²SCAN+rVV10": [-0.32, 0.89, 4.1, 5.5, 6.5], "optB88-vdW": [0.01, 0.89, 4.2, 5.6, 6.6], "RPBE": [0.61, 1.15, 1.4, 3.2, 4.6], "bonds_at_the_saddle": "C–H 1.93 Å", "log10_prefactor": 13.4}, {"step": "CH3C(O)CC(CH2)O* → CH3C(O)CC(CH)O* + H*", "rev-vdW-DF2": [-0.3, 0.63, 7.4, 8.3, 9.0], "r²SCAN+rVV10": [-0.48, 0.54, 8.4, 9.1, 9.7], "optB88-vdW": [-0.16, 0.77, 5.9, 7.1, 8.0], "RPBE": [-0.13, 0.81, 5.5, 6.8, 7.7], "bonds_at_the_saddle": "C–H 1.43 Å", "log10_prefactor": 13.9}, {"step": "CH3C(O)CC(CH)O* → CH2C(O)CC(CH)O* + H*", "rev-vdW-DF2": [-0.44, 0.71, 6.0, 7.1, 7.9], "r²SCAN+rVV10": [-0.49, 0.65, 6.6, 7.6, 8.3], "optB88-vdW": [-0.41, 0.79, 5.1, 6.3, 7.2], "RPBE": [-0.4, 0.91, 3.8, 5.3, 6.3], "bonds_at_the_saddle": "C–H 1.37 Å", "log10_prefactor": 13.3}, {"step": "CH2C(O)CC(CH)O* → CH2C(O)CCO* + CH*", "rev-vdW-DF2": [-0.09, 1.33, 0.4, 2.8, 4.5], "r²SCAN+rVV10": [-0.07, 1.38, -0.2, 2.3, 4.1], "optB88-vdW": [-0.05, 1.35, 0.2, 2.6, 4.3], "RPBE": [-0.26, 1.31, 0.6, 3.0, 4.6], "bonds_at_the_saddle": "C–C 2.25 Å", "log10_prefactor": 14.5}, {"step": "Ir(C2H4)2* → Ir(C2H4)* + C2H4*", "values": "as above"}, {"step": "CH2C(O)CCO* → CHC(O)CCO* + H*", "rev-vdW-DF2": [-0.11, 0.64, 8.2, 9.2, 9.9], "r²SCAN+rVV10": [-0.22, 0.67, 7.8, 8.9, 9.6], "optB88-vdW": [-0.02, 0.67, 7.8, 8.9, 9.6], "RPBE": [-0.21, 0.47, 10.0, 10.7, 11.2], "bonds_at_the_saddle": "C–H 1.48 Å", "log10_prefactor": 14.8}, {"step": "CHC(O)CCO* → CHC(C)O* + CO*", "rev-vdW-DF2": [-1.73, 0.51, 8.3, 9.2, 9.9], "r²SCAN+rVV10": [-1.87, 0.59, 7.5, 8.5, 9.3], "optB88-vdW": [-1.75, 0.46, 8.8, 9.6, 10.2], "RPBE": [-2.02, 0.45, 9.0, 9.8, 10.3], "bonds_at_the_saddle": "C–C 1.93 Å", "log10_prefactor": 13.7}, {"step": "CHC(C)O* → CCO* + CH*", "rev-vdW-DF2": [-0.02, 0.92, 4.3, 5.9, 7.1], "r²SCAN+rVV10": [-0.06, 0.97, 3.8, 5.5, 6.7], "optB88-vdW": [0.04, 0.9, 4.4, 6.1, 7.2], "RPBE": [0.0, 0.91, 4.3, 5.9, 7.1], "bonds_at_the_saddle": "C–C 2.20 Å", "log10_prefactor": 14.0}, {"step": "Ir(C2H4)* → Ir* + C2H4*", "values": "as above"}, {"step": "C2H4* → C2H4(g)", "times": "2", "values": "as above"}, {"step": "CCO* → CO* + C*", "rev-vdW-DF2": [-1.06, 0.35, 9.6, 10.2, 10.7], "r²SCAN+rVV10": [-1.23, 0.32, 9.9, 10.5, 10.9], "optB88-vdW": [-1.14, 0.31, 10.0, 10.6, 11.0], "RPBE": [-1.28, 0.14, 11.8, 12.0, 12.2], "bonds_at_the_saddle": "C–C 1.76 Å", "log10_prefactor": 13.3}, {"step": "CO* → CO(g)", "times": "2", "values": "as above"}, {"step": "CH* → C* + H*", "times": "1/2", "values": "as above"}, {"step": "CH* + C* → CHC*", "times": "3/2", "values": "as above"}, {"step": "CHC* → C2* + H*", "times": "3/2", "values": "as above"}, {"step": "2 H* → H2*, with no saddle by assumption", "times": "7/2", "values": "as above"}, {"step": "H2* → H2(g)", "times": "7/2", "values": "as above"}, {"step": "Ir* → Ir(s)", "values": "as above"}]}, "by_thermodynamics": {"about": "Each reactant's most favourable overall reaction by itself or with the film, whatever its rate, among the calculated solids and this network's gases, by rev-vdW-DF2's free energy at 300 °C.", "Ir(C2H4)2(acac)": {"reaction": "Ir(C2H4)2(acac)(g) → Ir(s) + 17/4 C(s) + CO2(g) + 15/4 CH4(g)", "electronic energy, and free energy at 200, 300 and 400 °C with each gas at 1 bar, in eV": {"rev-vdW-DF2": [-4.35, -6.82, -7.28, -7.73], "r²SCAN+rVV10": [-4.37, -6.84, -7.31, -7.76], "optB88-vdW": [-4.28, -6.75, -7.21, -7.66], "RPBE": [-4.21, -6.68, -7.14, -7.59]}, "agreement": "The functionals agree on the sign at 300 °C, where they differ by up to 0.17 eV, or 2% of its mean size."}, "HCOOH": {"reaction": "HCOOH(g) → 3/4 CO2(g) + 1/4 CH4(g) + 1/2 H2O(g)", "electronic energy, and free energy at 200, 300 and 400 °C with each gas at 1 bar, in eV": {"rev-vdW-DF2": [-0.48, -0.78, -0.84, -0.9], "r²SCAN+rVV10": [-0.51, -0.81, -0.87, -0.93], "optB88-vdW": [-0.5, -0.8, -0.86, -0.92], "RPBE": [-0.62, -0.92, -0.98, -1.04]}, "agreement": "The functionals agree on the sign at 300 °C, where they differ by up to 0.14 eV, or 16% of its mean size."}}, "decomposition_in_the_gas": {"method": "Single points in Gaussian bases in our DFT code, on PBE0-D3(BJ) structures, for the single steps that a search with the learned potential OrbMol-v2 found likeliest. Saddles have transition-state theory's rates, and bonds that break without one a ceiling, from rejoining at every collision. The rates are for 10 Pa of the vapour in 100 Pa of N2, and are forward ones alone, so less is lost where the products rejoin. Surfaces, chains and routes of several steps aren't counted, and can be far faster. Against 5 measured rates of silanes' and aluminium alkyls' eliminations at high pressure, the rates were off by a mean factor of 18.1 in ωB97M-V, 19.8 in PBE0-D3(BJ) and 86.0 in r²SCAN-D4. As free-energy barriers, in ωB97M-V, 8 differences between them of over 0.2 eV (0.68 on average) were 29% off, and 100% had the right sign. So ωB97M-V missed our pass mark (tenfold, with differences under 50% off and 85% right in sign). No transition metal's rate was checked, nor the slowing at low pressure. These rates aren't in the simulation.", "Ir(C2H4)2(acac)": {"no_result": "It isn't given here."}, "HCOOH": {"fastest_at_400_°C": "HCOOH → H2O + CO", "log10 of the calculated channels' forward rate per second at 200, 300 and 400 °C": {"ωB97M-V": [-18.4, -13.1, -9.4], "PBE0-D3(BJ)": [-18.0, -12.8, -9.1], "r²SCAN-D4": [-16.7, -11.7, -8.2], "ωB97M(2)": [-18.3, -13.0, -9.3], "CCSD(T)": [-18.4, -13.1, -9.3]}}}}, "simulated_growth": {"about": "Simulated every 25 °C. Growth is the metal's atoms a nm² in the last cycle, and counts from 0.15. It's unlimited, as in chemical vapour deposition, if it's over 30 or if a dose of the precursor by itself still deposits over a quarter as much after 200 to 1,900 s of it, on the shared steps, which lack any traps or routes that this cycle's add. That deposit may then still be changing, by tenfold or more. What one reactant deposits otherwise is named at about that share, and etching is a net loss of the metal. Such rates assume an endless supply of gas. Self-limited growth needn't be saturated, since the cycle may clear the residues that stop a reactant by itself. A window is where growth is self-limited, the metal's share of the deposit is within 9 at.% of the film's, the precursor doesn't go on depositing with its residues, and no foreign solid is named. One is named only if it's favoured at the end of every dose (in unlimited growth, of the precursor's), among the elements and the incomplete set of compounds, nearly all binary, that were calculated. The face also has to hold over one atom a nm² of each of its foreign elements, even if only in whole ligands, so a solid may be favoured within a window too. Of several, the one that gains most for each of its atoms is named, though another may be more stable. All four functionals put every checked deposition from a halide, a carbonyl or RuO4 too far uphill, by about half of its enthalpy's mean size, so a lack of growth, or etching, may be false even where they agree.", "doubt": "In the model all sites are alike, and each fragment and top has the best place that was found, so on this face every site can act as the step's edge, and the terraces have no paths of their own. The precursor's carbon has no sink in the model's main runs, so any that stays shuts the face, and limits the growth by assumption. A lack of deposition by the precursor alone, or a window's upper end, is therefore no sign that it's stable. In the other limit, if its carbon can also become graphite with no barrier, which may be too easy, the precursor alone first goes on depositing at 200 °C in rev-vdW-DF2. Only bare C atoms and chains become graphite, so any other fragments can jam the face, and delay that by over 100 K. Whether rev-vdW-DF2 has a window rests on which adsorbates are assumed to crowd each other.", "rev-vdW-DF2": {"outcomes": {"50 to 200 °C": "no growth of Ir, with solid C favoured", "225 to 300 °C": "self-limited growth, with solid C favoured", "325 to 650 °C": "self-limited growth"}, "°C": [100, 150, 200, 250, 300, 350, 400], "Ir in a cycle": [0, 0, 0.13, 1.1, 2.5, 2.2, 1.9], "Ir from the precursor alone, with no sink for its carbon": [0, 0, 0, 0, 0, 0, 0], "Ir from the precursor alone, if its residues can form solids, and its carbon graphite, with no barrier": [0, 0.017, 5.7, 8.9, 83, 1200, 8700], "still_changing_in_the_last_cycle": "175 °C", "C left in broken ligands by its first dose": [15, 15, 14, 12, 11, 11, 11], "at_200_°C_where_the_cycles_give_no_growth": {"left_on_each_nm2": {"H*": 4.3, "CHC*": 3.1, "O*": 2.3, "C2*": 1.6}, "most_limiting_step": "H2* → H2(g), in the dose and purge of HCOOH. Its barrier on the bare face is 0.06 eV. Made ten times faster both ways, it raises the growth a few cycles later from 0.13 to 0.3, the most of 33 tried that pile up no residue. Over the last 20 of 200 more cycles the mean growth is 0.33 with that haste, and 0.13 without."}}, "r²SCAN+rVV10": {"outcomes": {"50 to 225 °C": "no growth of Ir, with solid C favoured", "250 to 325 °C": "self-limited growth, with solid C favoured", "350 to 650 °C": "self-limited growth"}, "°C": [100, 150, 200, 250, 300, 350, 400], "Ir in a cycle": [0, 0, 0.016, 0.33, 3.1, 2.7, 2.4], "Ir from the precursor alone, with no sink for its carbon": [0, 0, 0, 0, 0, 0, 0], "Ir from the precursor alone, if its residues can form solids, and its carbon graphite, with no barrier": [0, 0, 0.027, 6.0, 8.1, 61, 810], "C left in broken ligands by its first dose": [15, 14, 15, 14, 12, 11, 11], "at_225_°C_where_the_cycles_give_no_growth": {"left_on_each_nm2": {"H*": 5.5, "CH3C(CH)O*": 2.8, "O*": 2.1, "C2*": 1.6}, "most_limiting_step": "H2* → H2(g), in the dose and purge of HCOOH. Its barrier on the bare face is 0.07 eV. Made ten times faster both ways, it raises the growth a few cycles later from 0.068 to 0.15, the most of 26 tried that pile up no residue. Over the last 20 of 200 more cycles the mean growth is 0.16 with that haste, and 0.065 without."}}, "optB88-vdW": {"outcomes": {"50 to 200 °C": "no growth of Ir, with solid C favoured", "225 to 300 °C": "self-limited growth, with solid C favoured", "325 to 650 °C": "self-limited growth"}, "°C": [100, 150, 200, 250, 300, 350, 400], "Ir in a cycle": [0, 0, 0.13, 1.7, 2.9, 2.5, 2.2], "Ir from the precursor alone, with no sink for its carbon": [0, 0, 0, 0.014, 0.017, 0.025, 0.064], "Ir from the precursor alone, if its residues can form solids, and its carbon graphite, with no barrier": [0, 0.005, 0.017, 9.7, 22, 330, 3900], "C left in broken ligands by its first dose": [16, 16, 15, 12, 11, 11, 11], "at_200_°C_where_the_cycles_give_no_growth": {"left_on_each_nm2": {"CH3C(CH)O*": 3.1, "O*": 2.5, "CHC*": 1.7, "H*": 1.4}, "most_limiting_step": "C* + O* → CO*, in the dose and purge of HCOOH. Its barrier on the bare face is 1.34 eV. Made ten times faster both ways, it raises the growth a few cycles later from 0.13 to 0.28, the most of 33 tried that pile up no residue. Over the last 20 of 200 more cycles the mean growth is 0.25 with that haste, and 0.13 without."}}, "RPBE": {"outcomes": {"50 to 275 °C": "no growth of Ir, with solid C favoured", "300 °C": "no growth of Ir", "325 to 650 °C": "self-limited growth"}, "°C": [100, 150, 200, 250, 300, 350, 400], "Ir in a cycle": [0.015, 0.013, 0.011, 0.028, 0.1, 0.35, 0.72], "Ir from the precursor alone, with no sink for its carbon": [0.014, 0.013, 0.011, 0.011, 0.011, 0.011, 0.012], "Ir from the precursor alone, if its residues can form solids, and its carbon graphite, with no barrier": [0.015, 0.013, 0.016, 0.051, 0.23, 0.89, 2.3], "still_changing_in_the_last_cycle": "75 °C", "C left in broken ligands by its first dose": [7.2, 6.9, 5.2, 4.6, 3.9, 3.2, 3.3], "at_300_°C_where_the_cycles_give_no_growth": {"left_on_each_nm2": {"O*": 2.8, "CO*": 2.4}, "most_limiting_step": "CO* → CO(g), in the dose and purge of HCOOH. Its barrier on the bare face is 2.14 eV. Made ten times faster both ways, it raises the growth a few cycles later from 0.1 to 0.3, the most of 41 tried that pile up no residue. Over the last 20 of 200 more cycles the mean growth is 0.3 with that haste, and 0.1 without."}}, "rev-vdW-DF2, if every adsorbate crowds every other": {"50 to 425 °C": "no growth of Ir, with solid C favoured", "450 to 650 °C": "self-limited growth"}}, "one_simulated_cycle": {"about": "Cycle 3 of rev-vdW-DF2's simulation at 375 °C, on each nm². Only the largest amounts are given.", "doses": [{"dose": "Ir(C2H4)2(acac)", "gases_given_off_less_taken_up": {"H2(g)": 13, "CO(g)": 7.5, "Ir(C2H4)2(acac)(g)": -2.1, "C2H4(g)": 1.3, "CH2CO(g)": 0.029, "C2H2(g)": 0.0058}, "left_after_its_purge": {"C2*": 5.5}}, {"dose": "HCOOH", "gases_given_off_less_taken_up": {"HCOOH(g)": -31000, "H2(g)": 18000, "CO2(g)": 18000, "CO(g)": 13000, "H2O(g)": 13000}, "left_after_its_purge": {"CO*": 2.6, "O*": 0.84}}]}, "simulated_window_up_to_400_°C": {"rev-vdW-DF2": "325 to 400 °C", "r²SCAN+rVV10": "350 to 400 °C", "optB88-vdW": "325 to 400 °C", "RPBE": "325 to 400 °C", "agreement": "All have one, and share 350 to 400 °C.", "rev-vdW-DF2, if every adsorbate crowds every other": "none", "what the precursor's own deposition leaves of each window if its carbon can also become graphite with no barrier": {"rev-vdW-DF2": "none", "r²SCAN+rVV10": "none", "optB88-vdW": "none", "RPBE": "none"}, "caveat": "Within rev-vdW-DF2's window, a long dose of the precursor by itself favours solid C. It might go on decomposing on that solid, which the model can't show, so a real window may end far lower.", "solids_within_a_cycle": "At 375 °C rev-vdW-DF2 favours solid C after Ir(C2H4)2(acac), by 1.07 eV an atom. The model keeps such atoms on top, for another dose to remove, so a real film may be less pure, or that solid.", "self-limited growth, without the window's other conditions": {"rev-vdW-DF2": "225 to 400 °C", "r²SCAN+rVV10": "250 to 400 °C", "optB88-vdW": "225 to 400 °C", "RPBE": "325 to 400 °C"}}}